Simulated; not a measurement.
{"formula": "CsTlGeS3", "space_group": "P-1", "property": "relaxed structure and formation energy", "method": {"name": "r²SCAN+rVV10", "program": "our DFT code"}, "notes": ["A learned potential took the relaxation's first steps, and DFT finished it. No distortion of lower symmetry was looked for, except any that an order of spins or orbitals brings, so the crystal may be unstable against one.", "The values with spin–orbit coupling rest on a further run, with no atom moved. All the others leave it out. In our tests on six compounds, our DFT code and VASP differed by 0.01 eV per atom on average in the coupling's effect on the formation energy.", "The hull is built from a list of measured and predicted phases of these elements, in the same method. Most of those were relaxed by a learned potential and then loosely by DFT, which in a few left the potential's cell as it was.", "Without spin–orbit coupling, which lowers free atoms of Tl, Pb, Bi and Po, the cohesive energy is too high.", "A label such as S1 counts that element's sites, in the structure's order.", "The formation energy is relative to bcc Cs, hcp Tl, diamond Ge and orthorhombic S₈.", "Our list of phases has no other structure of this formula, so none was compared.", "The gap in r²SCAN+rVV10 is typically 20 to 30% too narrow, by our tests."], "values": {"formation_energy_eV_per_atom": -0.843, "energy_above_hull_meV_per_atom": 0, "cohesive_energy_eV_per_atom": 3.58, "band_gap_eV": 2.13, "gap_is_direct": false, "least_direct_gap_eV": 2.43, "density_g_per_cm3": 4.66, "volume_Å3_per_atom": 30.05, "magnetic_order": "none", "formation_energy_with_spin_orbit_eV_per_atom": -0.82, "band_gap_with_spin_orbit_eV": 2.1, "least_direct_gap_with_spin_orbit_eV": 2.35, "dimensions_of_bonding": 3, "is_polar": false, "nearest_neighbours_Å": {"Ge–S": 2.17, "Tl–S": 2.94, "Cs–S": 3.47}, "neighbours": {"Cs": "8 S at 3.47 to 4.07 Å [1 more S at 4.51 Å]", "Tl": "4 S at 2.94 to 3.28 Å [TlS₄, all to one side, with angles of 74 to 165°; 2 more S at 3.59 to 3.64 Å]", "Ge": "4 S (1 at 2.17, 1 at 2.18 and 2 at 2.29 Å) [GeS₄ tetrahedron, angles 94 to 114°]", "S1": "1 Ge at 2.17 Å, 2 Tl at 3.06 and 3.20 Å and 2 Cs at 3.47 and 3.51 Å", "S2": "2 Ge at 2.29 Å (86° apart) and 3 Cs (1 at 3.70, 1 at 3.72 and 1 at 4.07 Å)", "S3": "1 Ge at 2.18 Å, 2 Tl at 2.94 and 3.28 Å and 3 Cs (1 at 3.52, 1 at 3.55 and 1 at 3.58 Å)"}, "shortest_distances_of_other_pairs_Å": {"Ge–Ge": 3.13, "Tl–Ge": 3.59}, "lowest_mixture_of_other_formulas": [{"formula": "Cs2Ge2S5", "space_group": "C2/c", "share_of_atoms": 0.375, "formation_energy_eV_per_atom": -0.951, "structure_is_from": "the Materials Project"}, {"formula": "Tl4GeS4", "space_group": "Cc", "share_of_atoms": 0.375, "formation_energy_eV_per_atom": -0.496, "structure_is_from": "the Materials Project"}, {"formula": "Cs2GeS3", "space_group": "C2/m", "share_of_atoms": 0.25, "formation_energy_eV_per_atom": -1.163, "structure_is_by_analogy": true}], "energy_above_that_mixture_meV_per_atom": -10}, "structure": {"cell": {"a": 6.928, "b": 7.312, "c": 8.584, "alpha": 75.31, "beta": 66.42, "gamma": 65.48}, "sites": [["Cs", "2i", 0.2199, 0.4214, 0.1721], ["Tl", "2i", 0.4098, 0.8108, 0.382], ["Ge", "2i", 0.1223, 0.9522, 0.8098], ["S", "2i", 0.1508, 0.1753, 0.5889], ["S", "2i", 0.2404, 0.9887, 0.0102], ["S", "2i", 0.2896, 0.643, 0.743]], "relaxed_in": "r²SCAN+rVV10", "before_relaxation": {"source": "a calculated one from the Open Quantum Materials Database", "space_group": "P-1", "cell": {"a": 7.152, "b": 7.411, "c": 8.823, "alpha": 74.87, "beta": 66.21, "gamma": 65.89}, "sites": [["Cs", "2i", 0.2156, 0.4222, 0.1809], ["Tl", "2i", 0.4073, 0.8081, 0.3969], ["Ge", "2i", 0.125, 0.9494, 0.8153], ["S", "2i", 0.1636, 0.171, 0.596], ["S", "2i", 0.2332, 0.985, 0.016], ["S", "2i", 0.284, 0.6414, 0.7552]]}}, "notes_on_the_results": {"notes": ["Through its 4 S, Tl shares edges with 2 Tl and 1 Ge, and corners with 2 Ge. Through its 4 S, Ge shares edges with 1 Tl and 1 Ge, and corners with 2 Tl. That count leaves out Cs.", "No moments survive from a start with parallel spins.", "The band gap is indirect, from the zone-boundary point k = (0.5, 0.5, 0.5) to a point near k = (0, 0, 0.33). The least direct gap lies at the zone-boundary point k = (0.5, 0.5, 0.5). Here k is in the reciprocal axes of the conventional cell."], "on_the_method": {"known_error": "On compounds with a large volume per atom in our tests, it missed measured formation enthalpies by 0.06 eV per atom and volumes by 1.7% on average. Its competing phases and elements may have used any of our builds. Put on one zero, their energies agreed within 0.13 meV per atom in nine of ten, but about one magnetic run in fifty ended in another state."}}, "run_times": {"relaxation_and_ground_state": ["The learned potential PET-MAD, first guess at the structure, which DFT may not use (12 atoms): 13 s on 4 vCPUs (Intel Xeon).", "Our DFT code, r²SCAN+rVV10 single point, 2 runs (12 atoms): 12 s (36 k-points, spin-polarised) and 16 s (120 k-points) on 16 vCPUs (Intel Xeon).", "Our DFT code, r²SCAN+rVV10 single point (12 atoms, 18 k-points): 8 s on 4 vCPUs (Intel Xeon).", "Our DFT code, r²SCAN+rVV10 relaxation (12 atoms, 36 k-points, 7 steps): 13 s on 16 vCPUs (Intel Xeon).", "Our DFT code, r²SCAN+rVV10 single point with band energies, 3 runs (12 atoms, 36 k-points): from 5 s (bands at 15 k-points) to 9 s (bands at 39 k-points) on 16 vCPUs, summing to 21 s.", "Our DFT code, r²SCAN+rVV10+SOC single point with band energies (12 atoms, 18 k-points, bands at 14 k-points): 16 s on 16 vCPUs (Intel Xeon).", "Together these used 22 vCPU-minutes."]}}